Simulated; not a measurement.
{"formula": "La2IrTe", "space_group": "R3m", "property": "Bader charges", "method": {"name": "r²SCAN+rVV10, with Bader's analysis of the density", "program": "our DFT code", "known_error": "In our tests on over 100 crystals, our DFT code's and VASP's mean charges of an element differed by 0.01 e in the median, and by about 0.3 e at most, in perchlorates, where our DFT code's match a calculation with all the electrons."}, "notes": ["A Bader charge is not an oxidation state: in a salt it's usually smaller, and in an alloy it also counts how the atoms share the space.", "Our own script averages the atoms' charges, and gives any maximum of the density on a bond between two like atoms of a non-metal or metalloid to those atoms.", "Electrons between the atoms, as in an electride, count as an atom's unless the density has a maximum there.", "The values leave out spin–orbit coupling."], "caution": "The crystal's structure or ground state is in some doubt; see the notes after the results.", "structure": {"cell": {"a": 4.254, "c": 23.103}, "sites": [["La", "3a", 0, 0, 0], ["La", "3a", 0, 0, 0.1956], ["Ir", "3a", 0, 0, 0.5974], ["Te", "3a", 0, 0, 0.7646]], "relaxed_in": "r²SCAN+rVV10", "starting_structure": "a calculated one from the Alexandria database"}, "values": {"mean_charges_e": {"La": 1.51, "Ir": -1.8, "Te": -1.22}, "mean_basin_volumes_Å3": {"La": 23.2, "Ir": 32.7, "Te": 41.5}}, "ground_state": {"method": "r²SCAN+rVV10", "program": "our DFT code", "energy_above_hull_meV_per_atom": 72, "magnetic_order": "none"}, "notes_on_the_results": {"notes": ["The remaining notes are on the crystal's structure and ground state.", "Another structure of this formula, one from Alexandria in space group R-3m, lies 51 meV per atom below the crystal."]}, "run_times": {"this_property": ["Our DFT code, r²SCAN+rVV10 single point with Bader charges (4 atoms, 2,048 k-points): 68 s on 4 vCPUs (Intel Xeon)."]}}